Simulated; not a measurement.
{"formula": "SrLaZn4", "space_group": "Imm2", "property": "plasma frequency and Fermi velocity", "method": {"name": "r²SCAN", "program": "The DFT code and BoltzTraP2 26.3.1", "known_error": "In our tests on 28 metals, its plasma frequencies missed the measured ones by 13% in the median and were mostly too high, most of all in the magnets Fe and FeSn, at 1.7 and 2.6 times the measured."}, "notes": ["BoltzTraP2 interpolated the bands from 231 irreducible k-points. The sums over the Fermi surface are at 300 K, without spin–orbit coupling. The plasma frequency is Drude's, unscreened. All electrons are taken to have one mean free path λ, which isn't calculated. Correlations that make electrons heavier are left out."], "values": {"plasma_frequency_eV": 3.29, "rms_fermi_velocity_1e5_m_per_s": 3.33, "resistivity_times_mean_free_path_1e-16_ohm_m2": 18.2, "lowest_plasma_frequency_eV": 2.98, "highest_plasma_frequency_eV": 3.62, "resistivity_times_mean_free_path_along_best_axis_1e-16_ohm_m2": 16.4, "resistivity_times_mean_free_path_along_worst_axis_1e-16_ohm_m2": 19.2}, "structure": {"cell": {"a": 4.639, "b": 7.676, "c": 7.722}, "sites": [["Sr", "2a", 0, 0, 0], ["La", "2b", 0, 0.5, 0.0757], ["Zn", "4d", 0, 0.1873, 0.3736], ["Zn", "4d", 0, 0.2958, 0.7058]], "relaxed_in": "r²SCAN", "starting_structure": "a calculated one from the Open Quantum Materials Database"}, "ground_state": {"method": "r²SCAN", "program": "dft", "energy_above_hull_meV_per_atom": 6, "magnetic_order": "none"}, "notes_on_the_results": {"notes": ["The plasma frequency is 3.62 eV along a, 3.23 along c and 2.98 along b, with a root mean square of 3.29. On their own k-mesh, these sums have 0.86 states per eV and atom at the Fermi level.", "The resistivity times λ is 16.4 × 10⁻¹⁶ Ω m² along a, 19.2 along c and 19.2 along b, with a harmonic mean of 18.2.", "The remaining notes are on the crystal's structure and ground state.", "Another structure of this formula, one built by analogy with a form of SrErZn₄, in space group P6/mmm, lies 6 meV per atom below the crystal."]}, "run_times": {"this_property": ["r²SCAN single point with band energies (6 atoms, 320 k-points, bands at 110 k-points): 22 s on 4 vCPUs (AMD EPYC).", "r²SCAN single point with band energies, 2 runs (6 atoms, 320 k-points): 15 s (bands at 231 k-points) and 21 s (bands at 320 k-points) on 16 vCPUs (AMD EPYC).", "BoltzTraP2, band interpolation and Boltzmann transport, 2 runs (6 atoms, 4 bands): 4 s (231 irreducible k-points) and 5 s (110 irreducible k-points) on 4 vCPUs (AMD EPYC).", "Together these used 12 vCPU-minutes."]}}